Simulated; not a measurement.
{"material": "monolayer GaS on Ni(110)", "family": "contacts to monolayer semiconductors", "design": {"channel": "GaS", "contact": "Ni", "face": "(110)"}, "system": "monolayer GaS on Ni(110)", "channel": "GaS", "contact": "Ni", "contact_structure": "fcc", "contact_face": "(110)", "method": "One unstrained sheet on a slab of the contact, relaxed in r²SCAN+rVV10 by our DFT code, with 0.1 eV of Gaussian smearing, from a structure that the learned potential PET-MAD had chosen and relaxed. The free sheet's HSE06 band edges, with spin–orbit shifts from r²SCAN in VASP, are placed by the electrostatic potential at the sheet's innermost atoms. The values are the cells' weighted mean.", "check_against_measurements": {"summary": "Against published spectra of 18 monolayers on clean conductors (such as those of Bruix et al.), hole barriers were 0.20 eV off (root mean square, and 0.64 at worst), and the change from one channel to another 0.13 eV off, while three monolayer transistors' electron barriers (Xing et al. and Liu et al.) were 0.16 to 0.63 eV under the calculated ones. The change from one contact to another is much less sure: in those spectra it was 0.23 eV off, no better than predicting no change (0.20), and in devices, mostly of thicker flakes that were calculated as one sheet, it was 0.34 eV off against 0.42, a gain that rests on one laboratory's series, with only 5 of 14 large calculated changes measured at half their size or more. One more measured contact gave no result, as its relaxation didn't settle. A later comparison, with one spectrum each of MoSSe, WSSe, PtTe₂, phosphorene, arsenene and PbI₂ (such as that of Sakano et al.), was worse: their hole barriers were 0.38 eV off (0.73 for phosphorene), and a change of channel 0.41 eV, against 0.73 for predicting none. Beyond those, only the dichalcogenides of Mo and W, PtSe₂, InSe and GaSe were compared. The other properties, the metallic compounds and most of the other contacts weren't.", "properties": {"electron barrier": {"bar": "missed, with an error of 0.23 eV in a change of contact in spectra, against 0.20 for predicting no change, though it met the bar in devices and, over all the spectra, for a change of channel", "least_change_taken_as_resolved": "0.45 eV"}, "hole barrier": {"bar": "missed, with an error of 0.23 eV in a change of contact in spectra, against 0.20 for predicting no change, though it met the bar in devices and, over all the spectra, for a change of channel", "least_change_taken_as_resolved": "0.45 eV"}}, "failed": {"a barrier's change between two contacts, against spectra": "an error in a change of 0.23 eV, against a bar of 0.40 and 0.20 for predicting no change, though it beat that against devices"}}, "limits": "This is an ideal, clean and static contact to an undoped sheet, unlike a metal that is evaporated straight onto one. The free sheet's edges are moved rigidly, which leaves out the contact's screening of the gap and the mixing of their states. Barriers read from transistors can be far lower. Only pure Fe, Co and Ni have spin, and no charge density wave is looked for, though a contact's free top layer can relax into one. The sheet can shift one thin slab's work function by up to about 0.3 eV.", "caution": "Some of these results are doubtful; see the notes after them.", "definitions": "The electron barrier is the sheet's conduction edge less the Fermi level, and the hole barrier the Fermi level less its valence edge. The spacing is between the two facing planes of atoms. The work of separation parts the two without letting either relax.", "free_sheet": {"structure": "GaSe type", "lattice_A": [3.576, 3.576], "ionisation_energy_eV": 6.808, "electron_affinity_eV": 3.534}, "values": {"electron_barrier_eV": 0.788, "hole_barrier_eV": 2.487, "work_function_of_slab_underside_eV": 4.37, "vacuum_level_change_on_adding_sheet_eV": -0.044, "rigid_work_of_separation_J_per_m2": 1.282, "spacing_between_outer_planes_A": 1.977}, "cells": [{"contact_thickness": "7 planes", "contact_strains": [0.0317, 0.0108], "area_A2": 44.3, "weight": 0.5, "values": {"electron_barrier_eV": 0.789, "hole_barrier_eV": 2.485, "work_function_of_slab_underside_eV": 4.211, "vacuum_level_change_on_adding_sheet_eV": 0.114, "rigid_work_of_separation_J_per_m2": 1.323, "spacing_between_outer_planes_A": 1.965}, "largest_force_eV_per_A": 0.017, "structure_from_learned_potential": {"cell_A": [[3.576, 0.0, 0.0], [0.0, 12.387, 0.0], [0.0, 0.0, 27.726]], "symbols": ["Ga", "Ga", "S", "S", "Ga", "Ga", "S", "S", "Ga", "Ga", "S", "S", "Ga", "Ga", "S", "S", "Ni", "Ni", "Ni", "Ni", "Ni", "Ni", "Ni", "Ni", "Ni", "Ni", "Ni", "Ni", "Ni", "Ni", "Ni", "Ni", "Ni", "Ni", "Ni", "Ni", "Ni", "Ni", "Ni", "Ni", "Ni", "Ni", "Ni", "Ni", "Ni", "Ni", "Ni", "Ni", "Ni", "Ni", "Ni"], "positions_A": [[2.591, 12.179, 19.492], [2.544, 12.165, 17.016], [2.636, 14.212, 20.647], [2.682, 14.287, 15.999], [4.429, 15.277, 19.604], [4.448, 15.275, 17.154], [4.388, 17.329, 20.726], [4.341, 17.339, 16.075], [2.596, 18.352, 19.632], [2.573, 18.359, 17.184], [2.647, 20.458, 20.631], [2.697, 20.375, 15.996], [4.442, 21.47, 19.521], [4.454, 21.471, 17.049], [4.386, 23.539, 20.581], [4.292, 23.537, 15.844], [0.043, -0.017, 14.051], [-0.071, 2.429, 14.043], [0.05, 4.958, 14.028], [-0.064, 7.487, 14.031], [0.044, 9.946, 14.052], [1.81, 11.151, 12.876], [1.781, 1.227, 12.889], [1.781, 3.708, 12.901], [1.781, 6.203, 12.899], [1.784, 8.688, 12.889], [0.0, 9.91, 11.685], [0.0, 0.0, 11.685], [0.0, 2.478, 11.685], [0.0, 4.955, 11.685], [0.0, 7.432, 11.685], [1.788, 8.671, 10.483], [1.788, 11.149, 10.483], [1.788, 1.239, 10.483], [1.788, 3.716, 10.483], [1.788, 6.194, 10.483], [0.0, 7.432, 9.299], [0.0, 9.91, 9.299], [0.0, 0.0, 9.299], [0.0, 2.478, 9.299], [0.0, 4.955, 9.299], [1.788, 6.194, 8.043], [1.788, 8.671, 8.043], [1.788, 11.149, 8.043], [1.788, 1.239, 8.043], [1.788, 3.716, 8.043], [0.0, 4.955, 7.0], [0.0, 7.432, 7.0], [0.0, 9.91, 7.0], [0.0, 12.387, 7.0], [0.0, 2.478, 7.0]]}, "structure_after_dft": {"cell_A": [[3.576, 0.0, 0.0], [0.0, 12.387, 0.0], [0.0, 0.0, 27.726]], "symbols": ["Ga", "Ga", "S", "S", "Ga", "Ga", "S", "S", "Ga", "Ga", "S", "S", "Ga", "Ga", "S", "S", "Ni", "Ni", "Ni", "Ni", "Ni", "Ni", "Ni", "Ni", "Ni", "Ni", "Ni", "Ni", "Ni", "Ni", "Ni", "Ni", "Ni", "Ni", "Ni", "Ni", "Ni", "Ni", "Ni", "Ni", "Ni", "Ni", "Ni", "Ni", "Ni", "Ni", "Ni", "Ni", "Ni", "Ni", "Ni"], "positions_A": [[2.571, 12.157, 19.517], [2.498, 12.151, 17.059], [2.639, 14.19, 20.664], [2.724, 14.288, 16.042], [4.432, 15.26, 19.635], [4.482, 15.28, 17.204], [4.38, 17.31, 20.742], [4.314, 17.338, 16.117], [2.587, 18.341, 19.666], [2.554, 18.375, 17.233], [2.65, 20.435, 20.671], [2.756, 20.375, 16.033], [4.446, 21.437, 19.56], [4.503, 21.489, 17.101], [4.366, 23.515, 20.597], [4.235, 23.542, 15.854], [0.051, -0.027, 14.038], [-0.081, 2.418, 14.055], [0.06, 4.952, 14.048], [-0.072, 7.49, 14.044], [0.055, 9.955, 14.047], [1.803, 11.15, 12.871], [1.784, 1.232, 12.881], [1.784, 3.713, 12.894], [1.78, 6.201, 12.892], [1.789, 8.684, 12.88], [0.0, 9.91, 11.682], [0.0, 0.0, 11.682], [0.0, 2.478, 11.682], [0.0, 4.955, 11.682], [0.0, 7.432, 11.682], [1.788, 8.671, 10.473], [1.788, 11.149, 10.473], [1.788, 1.239, 10.473], [1.788, 3.716, 10.473], [1.788, 6.194, 10.473], [0.0, 7.432, 9.261], [0.0, 9.91, 9.261], [0.0, 0.0, 9.261], [0.0, 2.478, 9.261], [0.0, 4.955, 9.261], [1.788, 6.194, 8.034], [1.788, 8.671, 8.034], [1.788, 11.149, 8.034], [1.788, 1.239, 8.034], [1.788, 3.716, 8.034], [0.0, 4.955, 6.952], [0.0, 7.432, 6.952], [0.0, 9.91, 6.952], [0.0, 12.387, 6.952], [0.0, 2.478, 6.952]]}}, {"contact_thickness": "8 planes", "contact_strains": [0.0317, 0.0108], "area_A2": 44.3, "weight": 0.5, "values": {"electron_barrier_eV": 0.786, "hole_barrier_eV": 2.488, "work_function_of_slab_underside_eV": 4.529, "vacuum_level_change_on_adding_sheet_eV": -0.202, "rigid_work_of_separation_J_per_m2": 1.24, "spacing_between_outer_planes_A": 1.989}, "largest_force_eV_per_A": 0.012, "structure_from_learned_potential": {"cell_A": [[3.576, 0.0, 0.0], [0.0, 12.387, 0.0], [0.0, 0.0, 28.916]], "symbols": ["Ga", "Ga", "S", "S", "Ga", "Ga", "S", "S", "Ga", "Ga", "S", "S", "Ga", "Ga", "S", "S", "Ni", "Ni", "Ni", "Ni", "Ni", "Ni", "Ni", "Ni", "Ni", "Ni", "Ni", "Ni", "Ni", "Ni", "Ni", "Ni", "Ni", "Ni", "Ni", "Ni", "Ni", "Ni", "Ni", "Ni", "Ni", "Ni", "Ni", "Ni", "Ni", "Ni", "Ni", "Ni", "Ni", "Ni", "Ni", "Ni", "Ni", "Ni", "Ni", "Ni"], "positions_A": [[2.591, -0.137, 20.696], [2.56, -0.171, 18.222], [2.631, 1.89, 21.865], [2.696, 1.95, 17.211], [4.424, 2.955, 20.819], [4.46, 2.941, 18.364], [4.387, 5.019, 21.916], [4.36, 4.99, 17.256], [2.596, 6.025, 20.806], [2.593, 6.015, 18.358], [2.65, 8.138, 21.79], [2.716, 8.035, 17.173], [4.445, 9.152, 20.686], [4.472, 9.137, 18.22], [4.385, 11.209, 21.769], [4.306, 11.209, 17.038], [0.049, -0.013, 15.236], [-0.072, 2.435, 15.235], [0.054, 4.967, 15.215], [-0.064, 7.496, 15.218], [0.053, 9.955, 15.251], [1.813, 11.153, 14.069], [1.781, 1.233, 14.083], [1.783, 3.713, 14.095], [1.782, 6.208, 14.092], [1.783, 8.693, 14.083], [0.0, 9.91, 12.881], [0.0, 0.0, 12.881], [0.0, 2.478, 12.881], [0.0, 4.955, 12.881], [0.0, 7.432, 12.881], [1.788, 8.671, 11.67], [1.788, 11.149, 11.67], [1.788, 1.239, 11.67], [1.788, 3.716, 11.67], [1.788, 6.194, 11.67], [0.0, 7.432, 10.477], [0.0, 9.91, 10.477], [0.0, 0.0, 10.477], [0.0, 2.478, 10.477], [0.0, 4.955, 10.477], [1.788, 6.194, 9.295], [1.788, 8.671, 9.295], [1.788, 11.149, 9.295], [1.788, 1.239, 9.295], [1.788, 3.716, 9.295], [0.0, 4.955, 8.03], [0.0, 7.432, 8.03], [0.0, 9.91, 8.03], [0.0, 12.387, 8.03], [0.0, 2.478, 8.03], [1.788, 3.716, 7.0], [1.788, 6.194, 7.0], [1.788, 8.671, 7.0], [1.788, 11.149, 7.0], [1.788, 1.239, 7.0]]}, "structure_after_dft": {"cell_A": [[3.576, 0.0, 0.0], [0.0, 12.387, 0.0], [0.0, 0.0, 28.916]], "symbols": ["Ga", "Ga", "S", "S", "Ga", "Ga", "S", "S", "Ga", "Ga", "S", "S", "Ga", "Ga", "S", "S", "Ni", "Ni", "Ni", "Ni", "Ni", "Ni", "Ni", "Ni", "Ni", "Ni", "Ni", "Ni", "Ni", "Ni", "Ni", "Ni", "Ni", "Ni", "Ni", "Ni", "Ni", "Ni", "Ni", "Ni", "Ni", "Ni", "Ni", "Ni", "Ni", "Ni", "Ni", "Ni", "Ni", "Ni", "Ni", "Ni", "Ni", "Ni", "Ni", "Ni"], "positions_A": [[2.58, -0.184, 20.742], [2.519, -0.206, 18.285], [2.641, 1.844, 21.895], [2.717, 1.928, 17.271], [4.433, 2.912, 20.864], [4.477, 2.92, 18.432], [4.383, 4.966, 21.966], [4.313, 4.972, 17.332], [2.59, 5.989, 20.883], [2.55, 6.007, 18.451], [2.658, 8.09, 21.876], [2.739, 8.007, 17.247], [4.453, 9.097, 20.77], [4.486, 9.119, 18.313], [4.375, 11.167, 21.817], [4.258, 11.177, 17.08], [0.047, -0.027, 15.227], [-0.077, 2.418, 15.257], [0.056, 4.956, 15.252], [-0.07, 7.496, 15.246], [0.052, 9.955, 15.238], [1.803, 11.151, 14.078], [1.785, 1.232, 14.09], [1.782, 3.712, 14.106], [1.778, 6.203, 14.103], [1.789, 8.686, 14.087], [0.0, 9.91, 12.874], [0.0, 0.0, 12.874], [0.0, 2.478, 12.874], [0.0, 4.955, 12.874], [0.0, 7.432, 12.874], [1.788, 8.671, 11.66], [1.788, 11.149, 11.66], [1.788, 1.239, 11.66], [1.788, 3.716, 11.66], [1.788, 6.194, 11.66], [0.0, 7.432, 10.452], [0.0, 9.91, 10.452], [0.0, 0.0, 10.452], [0.0, 2.478, 10.452], [0.0, 4.955, 10.452], [1.788, 6.194, 9.246], [1.788, 8.671, 9.246], [1.788, 11.149, 9.246], [1.788, 1.239, 9.246], [1.788, 3.716, 9.246], [0.0, 4.955, 7.994], [0.0, 7.432, 7.994], [0.0, 9.91, 7.994], [0.0, 12.387, 7.994], [0.0, 2.478, 7.994], [1.788, 3.716, 6.927], [1.788, 6.194, 6.927], [1.788, 8.671, 6.927], [1.788, 11.149, 6.927], [1.788, 1.239, 6.927]]}}], "notes_on_the_results": {"notes": ["the sheet is chemically bound, by over 1 J/m², so mixed states may lie in its gap, and the barriers only say where the free sheet's edges would lie"]}, "run_times": ["starting structure from the learned potential PET-MAD, 2 runs (51 to 56 atoms): 52 to 59 s each on 16 vCPUs (AMD EPYC).", "r²SCAN+rVV10 relaxation in our DFT code, 2 runs (51 to 56 atoms): 447 to 3,861 s each on 60 vCPUs (Intel Xeon).", "r²SCAN+rVV10 single point in our DFT code, 2 runs (51 to 56 atoms): 1,367 to 1,524 s each on 60 vCPUs (Intel Xeon).", "r²SCAN+rVV10 single points on the whole and its two parts in our DFT code, 2 runs (51 to 56 atoms): 1,256 to 3,020 s each on 60 vCPUs (Intel Xeon)."]}